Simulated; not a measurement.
{"formula": "C8H16N2S4", "space_group": "P2_1/c", "property": "relaxed structure and formation energy", "method": {"name": "r²SCAN+rVV10", "program": "dft", "known_error": "On molecular and organic crystals with hydrogen in our tests, none with a Hubbard U, it put 14 formation energies 0.1 eV per atom below their measured enthalpies, and made volumes 5% too small, on average. Its competing phases and elements may have used any of our builds. Put on one zero, their energies agreed within 0.13 meV per atom in nine of ten, but about one magnetic run in fifty ended in another state."}, "notes": ["The hull is built from a list of measured and predicted phases of these elements, in the same method. Most of those were relaxed by a learned potential and then loosely by DFT, which in a few left the potential's cell as it was.", "The formation energy leaves out zero-point energy, which matters with so much hydrogen.", "The cohesive energy is relative to free atoms, and not to free molecules.", "An organic compound can lie far above the hull and still keep, since its bonds change only over high barriers.", "The groups are judged by their atoms' distances, and leave out bonds to metals.", "A label such as C1 counts that element's sites, in the structure's order.", "The formation energy is relative to graphite, H₂ molecules, N₂ molecules and orthorhombic S₈.", "Our list of phases has no other structure of this formula, so none was compared.", "In a crystal of molecules, the gap in r²SCAN+rVV10 was typically 35 to 45% narrower than by G₀W₀ in our tests."], "structure": {"cell": {"a": 5.98, "b": 7.512, "c": 13.239, "beta": 92.22}, "sites": [["C", "4e", 0.0063, 0.2177, 0.1672], ["C", "4e", 0.2681, 0.138, 0.3036], ["C", "4e", 0.3462, 0.0337, 0.1344], ["C", "4e", 0.4352, 0.5638, 0.0323], ["H", "4e", 0.0366, 0.6663, 0.4079], ["H", "4e", 0.0346, 0.1385, 0.6629], ["H", "4e", 0.1305, 0.6936, 0.2826], ["H", "4e", 0.2737, 0.0522, 0.0585], ["H", "4e", 0.2549, 0.5472, 0.0191], ["H", "4e", 0.3534, 0.6084, 0.652], ["H", "4e", 0.4825, 0.7017, 0.0183], ["H", "4e", 0.5161, 0.0876, 0.1373], ["N", "4e", 0.2073, 0.1267, 0.2056], ["S", "4e", 0.124, 0.2511, 0.3881], ["S", "4e", 0.4803, 0.5207, 0.1656]], "relaxed_in": "r²SCAN+rVV10", "before_relaxation": {"source": "a measured one from the Crystallography Open Database", "space_group": "P2_1/c", "cell": {"a": 6.069, "b": 7.829, "c": 13.455, "beta": 91.76}, "sites": [["C", "4e", 0.0149, 0.2082, 0.1732], ["C", "4e", 0.2718, 0.1325, 0.307], ["C", "4e", 0.3404, 0.0312, 0.1376], ["C", "4e", 0.4383, 0.5614, 0.0323], ["H", "4e", 0.0059, 0.6833, 0.3964], ["H", "4e", 0.0297, 0.1707, 0.6823], ["H", "4e", 0.11, 0.6679, 0.2916], ["H", "4e", 0.2758, 0.0498, 0.0725], ["H", "4e", 0.2819, 0.5528, 0.016], ["H", "4e", 0.3392, 0.5887, 0.6525], ["H", "4e", 0.4845, 0.677, 0.0176], ["H", "4e", 0.4896, 0.0721, 0.1396], ["N", "4e", 0.2131, 0.1234, 0.2112], ["S", "4e", 0.1329, 0.2401, 0.3914], ["S", "4e", 0.4833, 0.5212, 0.1636]]}}, "values": {"formation_energy_eV_per_atom": -0.093, "energy_above_hull_meV_per_atom": 140, "cohesive_energy_eV_per_atom": 4.12, "band_gap_eV": 3.42, "gap_is_direct": false, "least_direct_gap_eV": 3.46, "density_g_per_cm3": 1.5, "volume_Å3_per_atom": 9.9, "magnetic_order": "none", "covalent_groups_of_non_metals_per_formula_unit": {"C8H16N2S4": 1}, "dimensions_of_bonding": 0, "is_polar": false, "nearest_neighbours_Å": {"C–H": 1.09, "C–N": 1.34, "C–S": 1.67}, "neighbours": {"C1 and C3": "3 H at 1.09 to 1.10 Å and 1 N at 1.46 Å", "C2": "1 N at 1.34 Å and 2 S at 1.67 and 1.78 Å", "C4": "2 H at 1.09 Å (110° apart), 1 C at 1.52 Å and 1 S at 1.80 Å (C–C–S 112°)", "H1, H2, H3, H4, H5, H6, H7 and H8": "1 C at 1.09 to 1.10 Å", "N": "3 C (1 at 1.34 and 2 at 1.46 Å)", "S1": "1 C at 1.67 Å", "S2": "2 C at 1.78 and 1.80 Å (103° apart)"}, "lowest_mixture_of_other_formulas": [{"formula": "(NH4)2S5", "space_group": "P2_1/c", "share_of_atoms": 0.375, "formation_energy_eV_per_atom": -0.3, "structure_is_from": "the Materials Project"}, {"formula": "CH4", "space_group": "I-43m", "share_of_atoms": 0.333, "formation_energy_eV_per_atom": -0.258, "structure_is_from": "the Materials Project"}, {"formula": "C", "share_of_atoms": 0.2}, {"formula": "(NH4)2S", "space_group": "Fm-3m", "share_of_atoms": 0.092, "formation_energy_eV_per_atom": -0.377, "structure_is_from": "OQMD"}], "energy_above_that_mixture_meV_per_atom": 140}, "measured": ["Measured at 295 K: a = 6.069 Å, b = 7.829 Å, c = 13.455 Å and β = 91.76° (Acta Crystallographica C, 1999; COD 2008560). The relaxed volume is 7.0% smaller. In the measured cell, the relaxed fractional coordinates put every atom but H within 0.12 Å of its measured place, and every H within 0.37 Å. A measured place of H is often rough, above all where it was found with X-rays, which hardly see H and put it too near the atom that it is bonded to."], "notes_on_the_results": {"notes": ["DFT reaches this structure both by itself and after a learned potential has taken the relaxation's first steps. No distortion of lower symmetry was looked for, except any that an order of spins or orbitals brings, so the crystal may be unstable against one.", "Its volume ends 7% smaller than in the measured structure from which it began. The calculation leaves out thermal and zero-point expansion.", "The strongest bonds, judged by their lengths, form separate C₈H₁₆N₂S₄ groups, and the shortest contact between those is H–H at 2.42 Å. Between atoms other than H it is N–S at 3.43 Å.", "No moments survive from a start with parallel spins.", "The band gap is indirect, from Γ to a point near k = (0.32, 0, 0.21). The least direct gap lies at a point near k = (0.18, 0.04, 0.26). Here k is in the reciprocal axes of the conventional cell."]}, "run_times": {"relaxation_and_ground_state": ["The learned potential PET-MAD, first guess at the structure, which DFT may not use (60 atoms): 21 s on 4 vCPUs (Intel Xeon).", "r²SCAN+rVV10 single point, 2 runs (60 atoms, 18 k-points, spin-polarised): 12 to 13 s each on 16 vCPUs (AMD EPYC).", "r²SCAN+rVV10 relaxation, 4 runs (60 atoms): from 12 s (12 k-points, 6 steps) to 37 s (18 k-points, 16 steps) on 16 vCPUs (AMD EPYC), summing to 77 s.", "r²SCAN+rVV10 single point with band energies, 3 runs (60 atoms, 16 k-points): from 9 s (bands at 10 k-points) to 24 s (bands at 56 k-points) on 16 vCPUs (AMD EPYC), summing to 49 s.", "Together these used 42 vCPU-minutes."]}}